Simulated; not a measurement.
{"formula": "Hf4N", "space_group": "Pm-3m", "property": "surface energy and work function", "of": {"face": "(1 1 1)", "termination": "half a plane of N, with 4 Hf at 1.30 Å beneath it as cut"}, "method": {"name": "r²SCAN on a slab", "program": "dft", "known_error": "In our r²SCAN tests, work functions were 0.2 eV too low on average and up to 0.7 (37 faces of 16 crystals), and five elements' mean surface energies within 21% of measurement; compounds' are untested."}, "notes": ["The surface stress is rough: in our test on one face of a metal, it went from 0.8 to 1.9 N/m with the mesh and the thickness.", "The cut leaves half of one plane on each side, and a face that ends in a whole plane can have very different values.", "The cut breaks 34.3 Hf–Hf (3.18 Å) and 8.6 Hf–N (2.25 Å) bonds per nm², for the two new faces together.", "The slab is bare and stoichiometric. A learned potential (PET-OMat) chose its cut and starting positions, from which r²SCAN relaxed it. A reconstruction may have been missed, and no other thickness was tried.", "The values leave out spin–orbit coupling."], "caution": "Some of these results are doubtful; see the notes after them.", "structure": {"cell": {"a": 4.494}, "sites": [["Hf", "1a", 0, 0, 0], ["Hf", "3c", 0, 0.5, 0.5], ["N", "1b", 0.5, 0.5, 0.5]], "relaxed_in": "r²SCAN", "starting_structure": "a calculated one from the Alexandria database", "slab": {"atoms": 60, "thickness_A": 15.6, "surface_cell": {"a": 6.36, "b": 11.01, "gamma": 90.0}}}, "values": {"surface_energy_J_per_m2": 2.04, "work_function_eV": 4.33, "tensile_surface_stress_averaged_over_directions_N_per_m": -1.1, "outer_atoms_move_out_from_slab_middle_A": {"N": -1.07}}, "ground_state": {"method": "r²SCAN", "program": "dft", "energy_above_hull_meV_per_atom": 82, "magnetic_order": "none"}, "notes_on_the_results": {"notes": ["Relaxing moves N atoms by up to 1.1 Å, so the values are of a face that has rearranged, and may no longer end as it was cut.", "Another cut of this face gives 2.07 J/m², as the mean of its two sides."]}, "run_times": {"this_property": ["The learned potential PET-OMat, first guess at the structure, which DFT may not use (5 atoms): 11 s on 4 vCPUs (AMD EPYC).", "The learned potential PET-OMat, screening and relaxations of candidate slabs, 3 runs (at most 112 atoms): from 30 s (1 face) to 2.3 min (7 faces) on 16 vCPUs, summing to 3.6 min.", "r²SCAN relaxation in a fixed cell (15 atoms, 81 k-points, cell with vacuum, 5 steps): 3.1 min on 4 vCPUs (AMD EPYC 7R43).", "r²SCAN relaxation in a fixed cell (60 atoms, 24 k-points, cell with vacuum, 8 steps): 9 s on one H100 GPU.", "r²SCAN single point, 3 runs: from 12 s (5 atoms, 2,535 k-points) to 2.4 min (10 atoms, 1,125 k-points) on 4 vCPUs, summing to 3.4 min.", "r²SCAN single point (60 atoms, 45 k-points, cell with vacuum): 1.9 min on 16 vCPUs (AMD EPYC).", "r²SCAN relaxation in a fixed cell, 4 runs (cell with vacuum): from 53 s (30 atoms, 36 k-points, 9 steps) to 4.7 min (50 atoms, 30 k-points, 6 steps) on 16 vCPUs, summing to 8.9 min.", "r²SCAN single point, 4 runs: from 44 s (10 atoms, 1,323 k-points) to 4.3 min (50 atoms, 63 k-points, cell with vacuum) on 16 vCPUs (Intel Xeon), summing to 9.6 min.", "r²SCAN single point, 3 runs: from 40 s (5 atoms, 2,025 k-points) to 94 s (30 atoms, 81 k-points, cell with vacuum) on 4 vCPUs, summing to 3.7 min.", "Together these used 7.1 vCPU-hours and 9 s of an H100.", "These runs were for 6 cuts of its faces together."]}}